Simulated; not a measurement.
{"formula": "Zn2VO4", "space_group": "P4_122", "property": "electric field gradients and quadrupole couplings", "method": {"name": "r²SCAN+U (U = 1 eV on V)", "program": "dft", "known_error": "In our tests on 74 crystals, none a known magnet or with a U, 83 quadrupole couplings lay typically 10% from the measured ones, but small ones can be far off, and in four salts with nearly degenerate d orbitals Fe's Mössbauer splittings were mostly 1.6 to 3 times too large."}, "notes": ["The gradients are for atoms at rest. Vzz is the tensor's principal value of largest size. A coupling is the size of eQVzz/h, for the isotope's tabulated quadrupole moment Q (Stone, IAEA, INDC(NDS)-0833, 2021). A site's number counts its element's sites in the structure's order.", "The remaining notes are on the crystal's structure and ground state.", "r²SCAN+U can choose the wrong magnetic order, or give one to a crystal that really has none.", "A U can give moments to a compound with one d electron that really has none, as it does the metal SrVO₃, and VO₂, whose ions really pair."], "caution": "The crystal's structure or ground state is in some doubt; see the notes after the results.", "structure": {"cell": {"a": 5.943, "c": 8.365}, "sites": [["Zn", "4a", 0, 0.2468, 0], ["Zn", "4c", 0.2524, 0.2524, 0.375], ["V", "4b", 0.5, 0.2437, 0], ["O", "8d", 0.0264, 0.269, 0.7501], ["O", "8d", 0.2695, 0.486, 0.9828]], "relaxed_in": "r²SCAN+U (U = 1 eV on V)", "starting_structure": "a calculated one from the Alexandria database"}, "values": {"sites": {"Zn1": {"Vzz_1e21_V_per_m2": -1.72, "asymmetry": 0.78, "isotope": "67Zn", "quadrupole_coupling_size_MHz": 5.06, "highest_NQR_line_MHz": 1.39}, "Zn2": {"Vzz_1e21_V_per_m2": 0.56, "asymmetry": 0.38, "isotope": "67Zn", "quadrupole_coupling_size_MHz": 1.66, "highest_NQR_line_MHz": 0.485}, "V": {"Vzz_1e21_V_per_m2": -10.0, "asymmetry": 0.75, "Vzz_axis": "at 53° to its shortest bond (to O)", "isotope": "51V", "quadrupole_coupling_size_MHz": 12.6, "highest_NQR_line_MHz": 2.53}, "O1": {"Vzz_1e21_V_per_m2": 2.16, "asymmetry": 0.29, "isotope": "17O", "quadrupole_coupling_size_MHz": 1.34, "highest_NQR_line_MHz": 0.396}, "O2": {"Vzz_1e21_V_per_m2": 1.99, "asymmetry": 0.3, "isotope": "17O", "quadrupole_coupling_size_MHz": 1.23, "highest_NQR_line_MHz": 0.364}}}, "ground_state": {"method": "r²SCAN+U", "program": "dft", "energy_above_hull_meV_per_atom": 19, "magnetic_order": "antiferromagnetic"}, "notes_on_the_results": {"notes": ["By Löwdin's projections, V's d orbitals hold 3.13 electrons, and dxy + dx²−y² − (dxz + dyz)/2 − dz² is −0.56, with z along the axis of Vzz. These counts move charge from anions to cations, so they compare only between sites with like neighbours, and to about 0.03 electron. A positive imbalance makes Vzz more positive, but uneven p orbitals, which aren't counted, often outweigh it.", "The gradients are those of the magnetic state, whose order, uneven filling of the orbitals or slight distortion can give a site a gradient or an asymmetry that the structure's symmetry forbids. Where it makes a site's atoms differ, the largest is given. Vzz runs from +0.54 to +0.56 at Zn2. An NQR line leaves out the hyperfine field of that order, which would split it.", "The remaining notes are on the crystal's structure and ground state.", "The electrons with a U may settle in several states, and this is the lowest that a search found in this cell."]}, "run_times": {"this_property": ["r²SCAN+U single point with electric field gradients (28 atoms, 150 k-points, spin-polarised): 89 s on 16 vCPUs (AMD EPYC).", "r²SCAN+U single point (28 atoms, 150 k-points, spin-polarised): 1.7 min on 16 vCPUs (AMD EPYC).", "Together these used 50 vCPU-minutes."]}}